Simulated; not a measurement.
{"formula": "K3PaF7", "space_group": "Cm", "property": "band gap", "method": {"name": "HSE06, without phonons or spin–orbit coupling", "program": "dft", "known_error": "We have no test on such magnets, and in our tests on four magnetic dioxides of actinides HSE06 missed the measured gap by 0.3 eV on average."}, "notes": ["The least direct gap is taken within one spin.", "Spin–orbit coupling, which is left out, splits a partly filled f shell, and may change this gap markedly.", "Coordinates of k are in the reciprocal axes of the conventional cell.", "The remaining notes are on the crystal's structure and ground state.", "Few compounds of Pa have been made, so a missing competing phase is likelier than usual.", "A partly filled 5f shell has several states in r²SCAN, and a calculation can end in one that is up to 0.1 eV per atom above the lowest, with another gap and another ranking of the magnetic orders.", "r²SCAN puts the filled 5f levels of protactinium too high and the empty ones too low, so the real gap may be much wider than r²SCAN's, as it was by 1.5 to 2 eV in our tests of three dioxides.", "r²SCAN can choose the wrong magnetic order, or give one to a crystal that really has none."], "caution": "The crystal's structure or ground state is in some doubt; see the notes after the results.", "structure": {"cell": {"a": 8.736, "b": 8.314, "c": 7.159, "beta": 125.01}, "sites": [["K", "2a", 0, 0, 0], ["K", "4b", 0.0035, 0.2661, 0.5261], ["Pa", "2a", 0.4599, 0, 0.9925], ["F", "2a", 0.1362, 0, 0.758], ["F", "2a", 0.3626, 0, 0.2266], ["F", "2a", 0.6452, 0, 0.8688], ["F", "4b", 0.1341, 0.3066, 0.244], ["F", "4b", 0.3678, 0.2233, 0.7738]], "relaxed_in": "r²SCAN", "starting_structure": "a calculated one from the Alexandria database"}, "values": {"band_gap_eV": 2.9, "gap_type": "between opposite spins", "valence_top_at": "zone-boundary point k = (0.5, 0.5, −0.5)", "conduction_bottom_at": "Γ", "least_direct_gap_eV": 3.02, "least_direct_gap_at": "Γ", "band_gap_with_spin_orbit_eV": null, "sizes_of_the_largest_moments_within_atomic_spheres_μB": {"Pa": 0.79}}, "ground_state": {"method": "r²SCAN", "program": "dft", "energy_above_hull_meV_per_atom": 8, "band_gap_eV": 1.39, "band_gap_with_spin_orbit_eV": 1.19, "magnetic_order": "ferromagnetic", "kind_of_order_is_decided_in_this_method": false}, "notes_on_the_results": {"notes": ["The valence top is in the majority spin, and the conduction bottom in the other.", "HSE06 with spin–orbit coupling isn't set up here for magnets. The change that the coupling makes in r²SCAN would leave a gap of 2.70 eV, but what it does to this partly filled shell there needn't hold in HSE06.", "The remaining notes are on the crystal's structure and ground state.", "The ground state's moments on protactinium are the spins alone, without the orbital moments that spin–orbit coupling brings. The real moments on protactinium, and their order, may be quite different, or they may vanish.", "The magnetic order is undecided, since the lowest states are too close to rank with confidence."]}, "run_times": {"this_property": ["HSE06 single point with band energies, 2 runs (11 atoms, 32 k-points, bands at 3 k-points, spin-polarised): 2.7 to 3.6 min each on 16 vCPUs (Intel Xeon).", "PBEsol+U single point, 2 runs (11 atoms, 12 k-points, spin-polarised): 10 to 14 s each on 4 vCPUs (Intel Xeon).", "PBEsol+U search for the lowest filling of the orbitals (11 atoms, 12 k-points, spin-polarised, light settings): 25 s on 4 vCPUs (Intel Xeon).", "Together these used 1.7 vCPU-hours."]}}